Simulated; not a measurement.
{"formula": "Cd4As2I3", "space_group": "Pa-3", "property": "relaxed structure and ground state", "method": {"name": "SCAN", "program": "VASP 6.6.1", "in_general": "The crystal is relaxed with density functional theory in VASP, a plane-wave PAW code, using SCAN, a meta-GGA functional, with spin. DFT starts from a learned potential's guess (PET-MAD or PET-OMat) where that lies near the starting structure, and from the starting structure too where the guess goes far. A few collinear magnetic orders are tried wherever a moment survives, and the relaxation keeps the starting symmetry unless such an order lowers it. All this is at 0 K, for perfectly ordered crystals, without zero-point energy, spin–orbit coupling, a Hubbard U or long-range dispersion forces. VASP gives the energies, forces and stresses, and our own optimiser moves the atoms and the cell, with the stress corrected for the finite cutoff.", "caveats": ["Spin–orbit coupling, which is left out, may narrow this gap. In our tests on 207 iodides, pooled over methods from PBE and r²SCAN to hybrids and G₀W₀, it took 0.2 eV off the gap in the median, and up to 0.5."]}, "structure": {"cell": {"a": 13.091}, "sites": [["Cd", "8c", 0.2189, 0.2189, 0.2189], ["Cd", "24d", 0.0017, 0.2433, 0.5346], ["As", "8c", 0.1056, 0.1056, 0.1056], ["As", "8c", 0.4465, 0.4465, 0.4465], ["I", "24d", 0.0626, 0.7408, 0.6859]], "relaxed_in": "SCAN", "starting_structure": "a measured one from the Crystallography Open Database", "before_relaxation": {"space_group": "Pa-3", "cell": {"a": 12.993}, "sites": [["Cd", "8c", 0.2176, 0.2176, 0.2176], ["Cd", "24d", 0.0048, 0.2417, 0.5341], ["As", "8c", 0.1033, 0.1033, 0.1033], ["As", "8c", 0.4467, 0.4467, 0.4467], ["I", "24d", 0.0631, 0.7433, 0.6862]]}}, "values": {"volume_Å3_per_atom": 31.16, "density_g_per_cm3": 5.8, "formation_energy_eV_per_atom": -0.417, "band_gap_eV": 1.71, "least_direct_gap_eV": 1.72, "magnetic_order": "none"}, "measured": ["Measured at an unlisted temperature: a = 12.993 Å (Gallay et al., Acta Crystallographica B, 1975; COD 1001624). The relaxed volume is 2.3% larger. In the measured cell, the relaxed fractional coordinates put every atom within 0.06 Å of its measured place."], "notes_on_the_results": {"notes": ["Relaxed Cd₄As₂I₃: space group Pa-3, 72 atoms in the primitive cell, 31.16 Å³ per atom, 5.80 g/cm³", "Neighbours: Cd1 has 1 As at 2.57 Å and 3 I at 2.94 Å [CdAsI₃, with angles of 90 and 125°]. Cd2 has 2 As at 2.57 and 2.60 Å (148° apart) and 4 I at 3.01 to 3.76 Å [1 more I at 4.48 Å]. As1 has 4 Cd at 2.57 Å. As2 has 1 As at 2.43 Å and 3 Cd at 2.60 Å. I has 5 Cd at 2.94 to 3.76 Å. The shortest Cd–Cd distance is 3.76 Å.", "Formation energy: −0.417 eV per atom, from hcp Cd (space group P6_3/mmc), grey As (space group R-3m) and solid I₂ (space group Cmce).", "Magnetism: no moments survive from a start with parallel spins.", "Band gap (SCAN): 1.71 eV, indirect, from a point near k = (0.33, 0, 0) to Γ. At their nearest, the two edges' k-points lie 0.16 Å⁻¹ apart. The least direct gap is 1.72 eV, at Γ. Spin–orbit coupling, which is left out, may narrow this gap. In our tests on 207 iodides, pooled over methods from PBE and r²SCAN to hybrids and G₀W₀, it took 0.2 eV off the gap in the median, and up to 0.5. Here k is in the reciprocal axes of the conventional cell."]}, "run_times": {"this_calculation": ["The learned potential PET-MAD, first guess at the structure, which DFT may not use (72 atoms): 12 s on 4 vCPUs (Intel Xeon).", "VASP, SCAN single point, 2 runs (72 atoms): 30 min (4 k-points, spin-polarised, light settings) and 39 min (3×3×3 k-mesh) on 16 vCPUs (Intel Xeon).", "The learned potential PET-OMat, finite-difference Hessian to precondition DFT's relaxation (72 atoms): 12 s on 4 vCPUs (Intel Xeon).", "VASP, SCAN relaxation (72 atoms, 4 k-points, 10 steps): 2.8 h on 16 vCPUs (AMD EPYC).", "VASP, SCAN single point with band energies (72 atoms, 4 k-points, bands at 18 k-points): 84 min on 16 vCPUs (AMD EPYC).", "Together these used 86 vCPU-hours."]}}